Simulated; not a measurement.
{"formula": "TlTmCdCl6", "space_group": "P-31c", "property": "effective masses", "method": {"name": "r²SCAN+rVV10 without spin–orbit coupling or phonons, as the bare bands' conductivity masses, averaged over each edge's carriers at 300 K", "program": "Our DFT code and BoltzTraP2 26.3.1", "known_error": "We have no test with 4f electrons in the core, and in our tests against HSE06 with spin–orbit coupling, r²SCAN's mean masses were 8% off for the electrons of 12 semiconductors and 13% off for the holes of nine, which were mostly too light."}, "notes": ["A carrier's mass is the harmonic mean over directions.", "The distance to the next band is the least at one k-point, among the states within 0.1 eV of the edge.", "Spin–orbit coupling on its heavy atoms can change the masses markedly.", "Real 4f levels, which are left out, can lie within the gap, and then take the place of a band edge.", "The remaining notes are on the crystal's structure and ground state.", "Tm is calculated as trivalent, with its 4f electrons held in the core, so their moment and levels are left out. Its PAW file is pslibrary's, regenerated with an added f projector that was set by agreement with VASP.", "Tm's empty 4f level may really lie below the conduction band, and narrow the gap.", "The gap in r²SCAN+rVV10 is usually too narrow, unless a real 4f level lies inside it.", "The ground state's values with spin–orbit coupling are our DFT code's without it, plus the changes that VASP finds in r²SCAN, since our DFT code can't add it with our PAW files that hold 4f electrons in the core."], "structure": {"cell": {"a": 6.812, "c": 13.372}, "sites": [["Tl", "2b", 0, 0, 0], ["Tm", "2c", "1/3", "2/3", 0.25], ["Cd", "2d", "2/3", "1/3", 0.25], ["Cl", "12i", 0.0036, 0.3781, 0.1375]], "relaxed_in": "r²SCAN+rVV10", "starting_structure": "a calculated one from the Alexandria database"}, "values": {"electron_mass_mₑ": 0.74, "electron_masses_by_direction_mₑ": {"in the ab plane": 0.6, "along c": 1.5}, "electron_density_of_states_mass_mₑ": 0.76, "effective_density_of_conduction_states_at_300_K_per_cm3": 1.7e+19, "conduction_bottom_at": "Γ", "distance_to_the_next_conduction_band_eV": 0.14, "hole_mass_mₑ": 1.3, "hole_masses_by_direction_mₑ": {"in the ab plane": 1.9, "along c": 0.84}, "hole_density_of_states_mass_mₑ": 2.5, "effective_density_of_valence_states_at_300_K_per_cm3": 9.7e+19, "valence_top_at": "Γ", "distance_to_the_next_valence_band_eV": 0.33}, "ground_state": {"method": "r²SCAN+rVV10", "program": "our DFT code", "energy_above_hull_meV_per_atom": 21, "magnetic_order_without_4f_moments": "none"}, "run_times": {"this_property": ["Our DFT code, r²SCAN+rVV10 single point with band energies, 6 runs (18 atoms, 32 k-points): from 11 s (bands at 17 k-points) to 61 s (bands at 320 k-points) on 16 vCPUs (Intel Xeon), summing to 3.9 min.", "BoltzTraP2, band interpolation and Boltzmann transport (18 atoms, 4 bands, 474 irreducible k-points): 8 s on 4 vCPUs (AMD EPYC).", "Together these used 63 vCPU-minutes."]}}